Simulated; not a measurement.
{"formula": "Ni", "space_group": "P6_3/mmc", "property": "Bader charges", "method": {"name": "r²SCAN, with Bader's analysis of the density", "program": "our DFT code", "known_error": "In our tests on over 100 crystals, our DFT code's and VASP's mean charges of an element differed by 0.01 e in the median, and by about 0.3 e at most, in perchlorates, where our DFT code's match a calculation with all the electrons."}, "notes": ["A Bader charge is not an oxidation state: in a salt it's usually smaller, and in an alloy it also counts how the atoms share the space.", "Our own script averages the atoms' charges, and gives any maximum of the density on a bond between two like atoms of a non-metal or metalloid to those atoms.", "Electrons between the atoms, as in an electride, count as an atom's unless the density has a maximum there.", "The remaining notes are on the crystal's structure and ground state.", "A real form can lie above another if it is made at high pressure or temperature. DFT can also misrank two forms, as r²SCAN puts rutile above anatase, and hcp Co above bcc.", "r²SCAN can give a metal moments that are too large, or that the real one lacks, and can choose the wrong order."], "structure": {"cell": {"a": 2.446, "c": 4.071}, "sites": [["Ni", "2c", "1/3", "2/3", 0.25]], "relaxed_in": "r²SCAN", "starting_structure": "a calculated one from the Materials Project"}, "values": {"mean_charges_e": {"Ni": 0.0}, "mean_basin_volumes_Å3": {"Ni": 10.6}}, "ground_state": {"method": "r²SCAN", "program": "our DFT code", "energy_above_hull_meV_per_atom": 47, "magnetic_order": "ferromagnetic"}, "notes_on_the_results": {"notes": ["The remaining notes are on the crystal's structure and ground state.", "The crystal lies 47 meV per atom above another structure of this formula, a measured one (COD 9013024) in space group Fm-3m."]}, "run_times": {"this_property": ["Our DFT code, r²SCAN single point with Bader charges (2 atoms, 11,664 k-points, spin-polarised): 32 s on 4 vCPUs (AMD EPYC)."]}}